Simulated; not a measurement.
{"formula": "CaSnO3", "space_group": "Pnma", "property": "point defect", "of": {"defect": "V on Sn's site"}, "method": {"name": "r²SCAN supercell at one k-point, searched from several starting structures in PBEsol, relaxed in VASP, given its energies by single points in our DFT code, corrected for its size, and set against HSE06's band edges", "program": "VASP 6.6.1 for the supercells' structures, with our DFT code for their energies, our DFT code for the band edges and the permittivity, and pydefect 0.10.1 for the correction", "known_error": "Twenty-nine levels of Ti to Cu, nearly all in tetrahedral semiconductors, were 0.2 eV from measured ones on average, but both in gaps of over 3.5 eV were 0.8 too high; formation energies were 0.5 eV off for Schottky and Frenkel pairs, nearly all in halides, and a like calculation of neutral oxygen vacancies was 0.8 eV off. All those tests but the oxygen vacancies' had VASP's energies for the supercells, and not our DFT code's. The cells weren't relaxed again in our DFT code, which would usually change the energies only slightly. A capture's relaxation and emission peak are more sensitive to that."}, "notes": ["Charges from +2 to −1 were calculated, in a supercell of 80 atoms whose images lie 11.0 Å apart. There, at one mean-value k-point, away from Γ, VASP relaxed 15 defect structures with PBEsol, and then, with r²SCAN, the best at each charge that the defect held. A relaxation stops, often at its first step in the second functional, once it is predicted to gain under 4 meV more in the first or 8 meV in the second, and that gain is counted. One that runs out of steps may have up to 50 meV left. The size correction (after Kumagai and Oba) uses a static permittivity of 14 to 21 by axis.", "Where V has a partly filled d or f shell, its levels are less sure, since r²SCAN misplaces such a shell.", "The remaining notes are on the crystal's structure and ground state.", "The gap in r²SCAN is typically 20 to 30% too narrow, by our tests."], "caution": "Some of these results are doubtful; see the notes after them.", "structure": {"cell": {"a": 5.684, "b": 7.894, "c": 5.513}, "sites": [["Ca", "4c", 0.0533, 0.25, 0.4859], ["Sn", "4a", 0, 0, 0], ["O", "4c", 0.4614, 0.25, 0.6036], ["O", "8d", 0.2013, 0.5543, 0.6979]], "relaxed_in": "r²SCAN", "starting_structure": "a measured one from the Crystallography Open Database"}, "values": {"host_band_gap_eV": 4.19, "stable_charges": [1, 0, -1], "transition_levels": [{"charges": "+1/0", "above_valence_band_eV": 2.8, "below_conduction_band_eV": 1.39}, {"charges": "0/-1", "above_valence_band_eV": 3.66, "below_conduction_band_eV": 0.53}], "formation_energy_with_fermi_level_at_valence_band_top_eV": {"+2": -1.86, "+1": -2.17, "0": 0.62, "-1": 4.28}, "formation_energy_with_fermi_level_in_mid_gap_eV": -0.08, "growth_for_these_energies": {"favours_the_defect": "most", "chemical_potentials_from_elements_at_0_K_eV": {"V": -2.67, "Sn": 0.0}, "in_equilibrium_with": ["elemental Sn", "solid Ca₂V₂O₇ from the Materials Project", "solid Ca₁₀V₆O₂₅ from the Materials Project"]}, "unpaired_electrons": {"+1": 0, "0": 1, "-1": 2}, "capture_of_a_carrier": {"charge_before": 0, "captures": "hole", "zero_phonon_line_eV": 2.8, "relaxation_energy_eV": 0.84, "mean_phonon_energy_meV": 76, "huang_rhys_factor": 11.1, "classical_barrier_to_nonradiative_capture_eV": 1.14, "emission_peak_if_radiative_eV": 1.96, "emission_width_at_300_K_eV": 0.63}}, "ground_state": {"method": "r²SCAN", "program": "our DFT code", "energy_above_hull_meV_per_atom": 0, "magnetic_order": "none"}, "notes_on_the_results": {"notes": ["Aligned by the mean electrostatic potential, HSE06's valence-band top lies 0.80 eV below r²SCAN's, and its conduction-band bottom 0.11 eV above r²SCAN's, whose gap is 3.27 eV with the supercell's settings. These values leave out spin–orbit coupling, which hardly changes the ground state's gap. Unless it is said below, a deep level stays put while those edges move, so its depth changes by that edge's shift.", "The formation energies and levels are from single points in our DFT code with r²SCAN, at the same k-point, on the structures that VASP relaxed: the perfect cell's and the defect's at charges of +2, +1, 0 and −1. The elements' energies are our DFT code's too, as the chemical potentials are. The structures, the spins, the orbitals that decide which states count and the relaxation that follows a capture are VASP's. So are r²SCAN's own gap and band edges above, and the energy by which the perfect crystal traps a carrier, which therefore compares only roughly with the energies here.", "At a charge of +1, it has 6 O at 1.91 Å, where Sn had 6 O at 2.06 Å. At a charge of 0, with one unpaired electron and 89% of the atoms' spin on one V, it has 6 O at 1.92 to 2.00 Å, where Sn had 6 O at 2.06 Å. At a charge of −1, with two unpaired electrons and 96% of the atoms' spin on one V, it has 6 O at 2.02 to 2.08 Å, where Sn had 6 O at 2.06 Å.", "At a charge of 0 the defect can capture a hole from the valence-band top, which frees 2.80 eV. The atoms then move, by 1.2 amu^½ Å in mass-weighted distance, and give 0.84 eV to phonons, so the emission peaks at 1.96 eV. Of that relaxation, 0.37 eV is the correction for the cell's size, mostly for the ions' polarisation beyond it. The motion and its forces are only those within the cell. By the forces that set off that motion, the phonons' mean energy is 76 meV, and so the Huang–Rhys factor is 11. That makes the band 0.59 eV wide at half its height in the cold, and 0.63 eV at 300 K. The two states' parabolas cross 1.1 eV up, which is the classical barrier to capture without light. Any error in HSE06's gap passes into these energies. Stiff modes rule the phonons' mean energy, so the Huang–Rhys factor is a lower bound. This isn't the light of a transition within V's own d or f shells, which wasn't calculated. The hole is taken from its band's edge, though by this method it first traps itself in this crystal, by 0.58 eV, which would lower the zero-phonon line by as much. In our tests in GaN, this method's emission peaks were 0.15 to 0.9 eV too low.", "O₂ is taken as no richer than at 1000 K and 1 bar, and all else is at 0 K. With the Fermi level less than 2.17 eV above the valence-band top its energy is below zero, so it would form until it had pushed the Fermi level back.", "At a charge of +2, where it isn't stable, the last carriers may be the band's own, which only so small a cell holds near the defect. Only the nearest neighbours are listed, so longer bonds may be left out. HSE06 often makes so wide a gap too narrow, by a few tenths of an eV or, in the widest, by over 2 eV, so levels may lie further from one edge or both than is given, and one just inside the true gap may be missed. The edges' error also passes into the formation energies of charged states, and of those with a shallow or localised carrier."]}, "run_times": {"this_property": ["Our DFT code, r²SCAN single point, 6 runs: from 11 s (20 atoms, 36 k-points) to 2.3 min (80 atoms, 1 k-point, spin-polarised, charged cell) on 4 vCPUs, summing to 6.5 min.", "Our DFT code, HSE06 single point with band energies (20 atoms, 24 k-points, bands at 3 k-points): 56 s on 16 vCPUs (AMD EPYC).", "Our DFT code, r²SCAN single point with band energies (20 atoms, 90 k-points, bands at 4 k-points): 15 s on 4 vCPUs (AMD EPYC).", "Our DFT code, r²SCAN DFPT Γ-point phonons, permittivity and Born charges with their ground state (20 atoms, 36 k-points, further k-points of its own for the field's response): 36 s on 16 vCPUs (AMD EPYC).", "pydefect, finite-size charge corrections, 17 runs: 2 to 3 s each on 4 vCPUs (AMD EPYC), summing to 38 s.", "Its runs, timed or not, include those on the perfect crystal, and any on an element, but not those behind its hull of competing phases."]}}